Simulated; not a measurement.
{"formula": "CaAl2O4", "space_group": "P2_1/m", "property": "Seebeck coefficient against doping and temperature", "of": {"carriers": "electrons"}, "method": {"name": "Boltzmann equation at a constant relaxation time, on HSE06's bands with spin–orbit coupling, as our own script fitted them to its levels and r²SCAN's", "program": "The DFT code and BoltzTraP2 26.3.1", "known_error": "In our only tests with gaps over 1 eV in r²SCAN, on three oxides and TiCoSb, whose gaps reach 2.2 eV, it fell short of all 14 measured coefficients, typically by a third."}, "notes": ["BoltzTraP2 interpolated the bands from 434 k-points that symmetry leaves distinct, and misses further points near the edges by about 4 meV.", "Each mass is that of one parabolic band with as many electrons and the same conductivity or Seebeck coefficient.", "The values without an axis are for grains of all orientations side by side. In so low a symmetry the axes are the conductivity's principal ones, which are found anew at each doping and temperature.", "While one sign of carrier conducts, the coefficient depends on how the relaxation time changes with energy, and not on its length. The second set of values has scattering in proportion to the density of states, which in doped crystals missed measurements by more, nearly always falling short, and sometimes had the wrong sign.", "The highest power factor is sought among the dopings of 10¹⁷ to 10²¹ per cm³ that give the coefficient the carriers' own sign, and leave the Fermi level within 0.5 eV of the gap.", "Doping only moves the Fermi level in the static crystal's bands, which is crude at 10²¹ per cm³. Phonon drag and polarons are left out, and whether the crystal can be so doped or so heated isn't calculated.", "The remaining notes are on the crystal's structure and ground state.", "The gap in r²SCAN is typically 20 to 30% too narrow, by our tests."], "values": {"net_doping_per_cm3": [1e+18, 1e+19, 1e+20, 1e+21], "seebeck_coefficient_microvolt_per_K": {"300 K": [-518, -334, -199, -78], "600 K": [-685, -488, -299, -128], "900 K": [-742, -544, -348, -161]}, "seebeck_coefficient_with_scattering_by_density_of_states_microvolt_per_K": {"300 K": [-363, -173, -23, -61], "600 K": [-524, -328, -151, -87], "900 K": [-620, -423, -237, -115]}, "seebeck_coefficient_by_axis_microvolt_per_K": {"best conducting": {"300 K": [-531, -347, -216, -82], "600 K": [-701, -503, -312, -135], "900 K": [-754, -556, -359, -170]}, "second": {"300 K": [-543, -359, -207, -77], "600 K": [-689, -492, -301, -125], "900 K": [-741, -543, -346, -157]}, "third": {"300 K": [-463, -277, -143, -66], "600 K": [-634, -437, -254, -108], "900 K": [-706, -508, -315, -142]}}, "conductivity_over_relaxation_time_1e18_per_ohm_m_s": {"300 K": [0.041, 0.39, 3.1, 24], "600 K": [0.028, 0.28, 2.7, 24], "900 K": [0.025, 0.25, 2.4, 23]}, "conductivity_over_relaxation_time_by_axis_1e18_per_ohm_m_s": {"best conducting": {"300 K": [0.047, 0.45, 3.8, 34], "600 K": [0.036, 0.36, 3.5, 33], "900 K": [0.034, 0.34, 3.4, 33]}, "second": {"300 K": [0.045, 0.44, 3.8, 31], "600 K": [0.034, 0.34, 3.3, 29], "900 K": [0.03, 0.3, 3.0, 28]}, "third": {"300 K": [0.031, 0.29, 1.8, 8.3], "600 K": [0.013, 0.13, 1.2, 7.9], "900 K": [0.0096, 0.096, 0.92, 7.3]}}, "fermi_level_above_the_conduction_band_bottom_eV": {"300 K": [-0.07, -0.01, 0.06, 0.18], "600 K": [-0.25, -0.13, 0.0, 0.16], "900 K": [-0.44, -0.26, -0.08, 0.14]}, "conductivity_mass_in_electron_masses": {"300 K": [0.69, 0.72, 0.9, 1.2], "600 K": [1.0, 1.0, 1.1, 1.2], "900 K": [1.1, 1.1, 1.2, 1.2]}, "seebeck_mass_in_electron_masses": {"300 K": [1.2, 1.3, 2.0, 2.7], "600 K": [2.2, 2.2, 2.3, 2.4], "900 K": [2.3, 2.3, 2.3, 2.3]}, "highest_power_factor_over_relaxation_time_1e10_W_per_m_K2_s": {"300 K": 17, "600 K": 40, "900 K": 59}, "doping_at_that_power_factor_per_cm3": {"300 K": 5e+20, "600 K": 7e+20, "900 K": 1e+21}, "seebeck_coefficient_at_that_power_factor_microvolt_per_K": {"300 K": -120, "600 K": -155, "900 K": -164}, "gap_of_these_bands_eV": 6.89}, "structure": {"cell": {"a": 5.559, "b": 3.761, "c": 7.052, "beta": 101.4}, "sites": [["Ca", "2e", 0.2313, 0.25, 0.4282], ["Al", "2e", 0.3464, 0.25, 0.8712], ["Al", "2e", 0.8442, 0.25, 0.8877], ["O", "2e", 0.0424, 0.25, 0.6969], ["O", "2e", 0.1433, 0.25, 0.0746], ["O", "2e", 0.5568, 0.25, 0.6934], ["O", "2e", 0.6421, 0.25, 0.0715]], "relaxed_in": "r²SCAN", "starting_structure": "a calculated one from the Materials Project"}, "ground_state": {"method": "r²SCAN", "program": "dft", "energy_above_hull_meV_per_atom": 0, "magnetic_order": "none"}, "notes_on_the_results": {"notes": ["The bands are r²SCAN's, corrected by a fit to HSE06's own levels at 72 k-points. Near the edges the fit misses a point that is left out of it by about 13 meV, on average.", "The bands have a gap of 6.89 eV, against a gap of 5.71 eV in r²SCAN with spin–orbit coupling.", "Within 0.3 eV of their bottom, the conduction bands have minima at Γ (one valley) and at a point near k = (0, 0.26, 0.02) (2 valleys, 0.07 eV higher). Here k is in the reciprocal axes of the conventional cell. Valleys with a barrier of under 15 meV between them count as one."]}, "run_times": {"this_property": ["r²SCAN+SOC single point with band energies, 6 runs (14 atoms, 60 k-points): from 14 s (bands at 43 k-points) to 59 s (bands at 129 k-points) on 16 vCPUs, summing to 3.4 min.", "Gaussian-process model of a hybrid's correction to the bands, 4 runs: 2 to 4 s each on 4 vCPUs (Intel Xeon), summing to 12 s.", "HSE06+SOC single point with band energies, 3 runs (14 atoms, 36 k-points, light settings): from 3.5 min (bands at 17 k-points) to 4.0 min (bands at 22 k-points) on 16 vCPUs (AMD EPYC), summing to 11 min.", "BoltzTraP2, band interpolation and Boltzmann transport (14 atoms, 10 bands, 434 irreducible k-points): 11 s on 4 vCPUs (Intel Xeon).", "BoltzTraP2, band interpolation and search for valleys (14 atoms, 10 bands, 434 irreducible k-points): 4 s on 4 vCPUs (Intel Xeon).", "Together these used 4.0 vCPU-hours."]}}